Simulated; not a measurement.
{"formula": "MgRh2Zn8", "space_group": "C2/m", "property": "plasma frequency and Fermi velocity", "method": {"name": "r²SCAN", "program": "The DFT code and BoltzTraP2 26.3.1", "known_error": "In our tests on 28 metals, its plasma frequencies missed the measured ones by 13% in the median and were mostly too high, most of all in the magnets Fe and FeSn, at 1.7 and 2.6 times the measured."}, "notes": ["BoltzTraP2 interpolated the bands from 1009 irreducible k-points. The sums over the Fermi surface are at 300 K, without spin–orbit coupling. The plasma frequency is Drude's, unscreened. All electrons are taken to have one mean free path λ, which isn't calculated. Correlations that make electrons heavier are left out."], "structure": {"cell": {"a": 12.794, "b": 4.183, "c": 6.729, "beta": 116.54}, "sites": [["Mg", "2a", 0, 0, 0], ["Rh", "4i", 0.2514, 0, 0.3111], ["Zn", "4i", 0.1009, 0, 0.4752], ["Zn", "4i", 0.2096, 0, 0.8941], ["Zn", "4i", 0.3686, 0, 0.7421], ["Zn", "4i", 0.4385, 0, 0.2678]], "relaxed_in": "r²SCAN", "starting_structure": "a calculated one from the Alexandria database"}, "values": {"plasma_frequency_eV": 5.45, "rms_fermi_velocity_1e5_m_per_s": 7.79, "resistivity_times_mean_free_path_1e-16_ohm_m2": 13.4, "lowest_plasma_frequency_eV": 4.52, "highest_plasma_frequency_eV": 5.88, "resistivity_times_mean_free_path_along_best_axis_1e-16_ohm_m2": 11.4, "resistivity_times_mean_free_path_along_worst_axis_1e-16_ohm_m2": 18.6}, "ground_state": {"method": "r²SCAN", "program": "dft", "energy_above_hull_meV_per_atom": 85, "magnetic_order": "none"}, "notes_on_the_results": {"notes": ["The plasma frequency is 5.88 eV at 13° from a, 5.84 along b and 4.52 at 13° from the normal to the ab plane, with a root mean square of 5.45. On their own k-mesh, these sums have 0.27 states per eV and atom at the Fermi level.", "The resistivity times λ is 11.4 × 10⁻¹⁶ Ω m² along b, 12.1 at 16° from a and 18.6 at 16° from the normal to the ab plane, with a harmonic mean of 13.4."]}, "run_times": {"this_property": ["r²SCAN single point with band energies, 5 runs (11 atoms, 288 k-points): from 8 s (bands at 137 k-points) to 38 s (bands at 396 k-points) on 16 vCPUs, summing to 84 s.", "BoltzTraP2, band interpolation and Boltzmann transport, 3 runs (11 atoms, 6 bands): from 11 s (396 irreducible k-points) to 13 s (1,009 irreducible k-points) on 4 vCPUs (AMD EPYC), summing to 36 s.", "Together these used 25 vCPU-minutes."]}}